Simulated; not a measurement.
{"formula": "CeHIBr", "space_group": "P-3m1", "property": "magnetic ground state among collinear orders", "method": {"name": "r²SCAN+rVV10", "program": "our DFT code", "known_error": "On compounds of Ce, Yb and the actinides in our tests, it told rightly whether a magnet has a net moment or is an antiferromagnet in 29 of 41, and gave moments to 30 of 43 that have no magnetic order. Its competing phases and elements may have used any of our builds. Put on one zero, their energies agreed within 0.13 meV per atom in nine of ten, but about one magnetic run in fifty ended in another state."}, "notes": ["The moments are spins alone, and a site's is that within a sphere whose radius is about 0.4 of its atom's shortest bond.", "The values with spin–orbit coupling rest on a further run, with no atom moved and the spins started along c. All the others leave it out. A small change in Ce's spin doesn't show that the coupling matters little.", "r²SCAN leaves the 4f electron of trivalent Ce at the Fermi level, which can make an insulator a metal. A partly filled 4f shell has several states in r²SCAN, and a calculation can end in one that is up to 0.1 eV per atom above the lowest.", "The moment on Ce is the spin alone, without the orbital moment, which opposes the spin and is usually larger."], "caution": "Some of these results are doubtful; see the notes after them.", "structure": {"cell": {"a": 4.101, "c": 14.719}, "sites": [["Ce", "2c", 0, 0, 0.2336], ["H", "2d", "1/3", "2/3", 0.2361], ["I", "2d", "1/3", "2/3", 0.6171], ["Br", "2d", "1/3", "2/3", 0.8958]], "relaxed_in": "r²SCAN+rVV10", "starting_structure": "a calculated one from the Open Quantum Materials Database"}, "values": {"magnetic_order": "ferromagnetic", "kind_of_order_is_decided_in_this_method": false, "net_moment_μB_per_formula_unit": 1.0, "magnetisation_T": 0.11, "site_moments_μB": {"Ce": 0.94}, "with_spin_orbit": {"sizes_of_spin_moments_μB": {"Ce": 0.93}, "net_spin_moment_μB_per_formula_unit": 0.99}, "without_it_on_the_same_k_points": {"sizes_of_spin_moments_μB": {"Ce": 0.94}, "net_spin_moment_μB_per_formula_unit": 1.0}, "list_of_orders_from_another_structure_or_filling": [{"order": "spins opposed in 2/3 of the Ce–Ce pairs at 4.09 Å, none at 6.90 Å and all at 7.85 Å", "energy_meV_per_magnetic_atom": -135}, {"order": "spins opposed in 2/3 of the Ce–Ce pairs at 4.09 Å, all at 6.90 Å and all at 7.85 Å", "energy_meV_per_magnetic_atom": -135}, {"order": "spins opposed in 2/3 of the Ce–Ce pairs at 4.09 Å, none at 6.90 Å and none at 7.85 Å", "energy_meV_per_magnetic_atom": -134}, {"order": "spins opposed in 2/3 of the Ce–Ce pairs at 4.09 Å, all at 6.90 Å and none at 7.85 Å", "energy_meV_per_magnetic_atom": -3.7}, {"order": "parallel spins", "energy_meV_per_magnetic_atom": 0}]}, "ground_state": {"method": "r²SCAN+rVV10", "program": "our DFT code", "energy_above_hull_meV_per_atom": 0}, "repeats": [{"of": "relaxation and ground state", "report": ["VASP relaxed CeHIBr again in r²SCAN+rVV10, from our DFT code's structure but with its own starting spins, with VASP's own PAW files and energies of the elements. Our DFT code's values are in brackets.", "It has space group P-3m1, with a = 4.089 Å (4.101 Å), c = 14.786 Å (14.719 Å), and no atom shifted by more than 0.007 Å within the cell.", "Formation energy: −1.547 eV per atom (−1.580).", "Volume: 26.77 Å³ per atom (26.80).", "Gap: 0.25 eV (0.91).", "Net moment: 1.00 μB per formula unit (1.00).", "Largest site moment: 0.93 μB (0.94).", "In r²SCAN the two codes' formation energies differed by 0.02 to 0.12 eV per atom in over a third of the compounds of Ce and U to Cm that were tested. The cause may lie in their PAW files, or in f electrons that settle in different orbitals, which neither code searches for.", "Magnetism: undecided, since the lowest states are too close to rank with confidence. One has opposed spins and no net moment, and the results here are for another, which is ferromagnetic, with a net moment of 1.00 μB per formula unit (μ₀M = 0.109 T). The moments within atomic spheres, whose radii are about 0.4 of each atom's shortest bond and so grow with it, are Ce 0.93 μB.", "This is the lowest state found from 12 collinear starts."], "run_times": {"this_calculation": ["VASP, r²SCAN+rVV10 single point, 12 runs: from 83 s (8 atoms, 36 k-points, spin-polarised, light settings) to 20 min (16 atoms, 36 k-points, spin-polarised, light settings) on 4 vCPUs, summing to 88 min.", "VASP, r²SCAN+rVV10 single point, 3 runs (32 atoms, 24 k-points, spin-polarised, light settings): 31 to 59 min each on 16 vCPUs, summing to 2.2 h.", "The learned potential PET-OMat, finite-difference Hessian to precondition DFT's relaxation, 3 runs (8 atoms): 9 to 11 s each on 4 vCPUs (AMD EPYC), summing to 31 s.", "VASP, r²SCAN+rVV10 relaxation, 3 runs (8 atoms, spin-polarised): from 7.3 min (144 k-points, 3 steps) to 7.8 min (72 k-points, 4 steps) on 16 vCPUs, summing to 23 min.", "VASP, r²SCAN+rVV10 single point with band energies (8 atoms, 144 k-points, bands at 136 k-points, spin-polarised): 8.3 min on 16 vCPUs (Intel Xeon).", "Together these used 49 vCPU-hours."]}}], "notes_on_the_results": {"notes": ["By their coarse meshes of k-points, the list's energies can be several meV off.", "The runs in the list of orders had another structure, spin state or filling of the orbitals than the ground state, so their energies don't measure the coupling of its spins.", "The magnetic order is undecided, since the lowest states are too close to rank with confidence. One of them has opposed spins and no net moment, and the values are for another.", "This is the lowest state found from 12 collinear starts. The list's distances and energies, per Ce, are from rougher runs with fewer k-points, on the structure to which parallel spins first relaxed. With the two compared states relaxed and with the full k-points, the best other state (spins opposed in none of the pairs at 4.09 Å, all at 6.90 Å and all at 7.85 Å) lies within 0.1 meV per Ce of it. The list leaves out further states, from −112 up.", "Parallel spins gain 29 meV per Ce by a distortion that changes the crystal's symmetry, to which an opposed order led, and the comparison allows for that. Much of that gain may come from another filling of the f orbitals, and not from the atoms' moves.", "The list's differences are far larger than the final runs', so its states probably have other fillings of the orbitals, and those differences aren't couplings of the spins.", "Beside the open 4f shell of trivalent Ce, the gap in r²SCAN+rVV10 usually opens at the 4f levels, and one of this size was typically a third of HSE06's in our tests."]}}